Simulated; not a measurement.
{"formula": "Ca10V6O25", "space_group": "P-6", "property": "orbital make-up of the electronic states", "method": {"name": "r²SCAN, with Löwdin's projections of the states", "program": "our DFT code", "known_error": "In our tests on 61 crystals, our DFT code and VASP agreed within 0.05 eV on a centre and 1 point on a share nine times in ten, but another choice of orbitals often changes a share by 10 to 60% of itself, and typically moves a centre by 0.1 eV, or by 0.3 for an early metal's d and 0.7 for a metal's p."}, "notes": ["Our DFT code projects the states on free atoms' orbitals, made orthogonal by Löwdin's method, and our own script averages over energy, so counts and shares are approximate.", "A shell's centre is the mean energy of the middle 80% of its filled states, over all its element's atoms, and its marks are the means around their 10% and 90% points. Its count includes its share of the bonds, so a formally empty shell has one too.", "What a shell has below the lowest energy that is counted, as in the 2s bands of N, O and F, is left out, so its count can be short.", "Energies are from the valence-band top, and states are counted down to −12 eV. A shell may have gaps between its marks, so its centre is a mean and needn't be a level. Weight in a distant band can pull a mark far out, and the centre too.", "The shares of the highest filled and the lowest empty state are means over any states that are degenerate with them. Those within 0.3 eV can differ, since a flatter band nearby can outweigh that state.", "The rest of the states lies in shells that aren't named, such as most elements' outer s, or in no orbital, as between the atoms. Most metals' empty p shells aren't projected on, so their neighbours' counts and shares take in part of that weight.", "The empty d shell of Ca is projected on for the shares, and not for the counts.", "The d shell of Ca is wide enough to take in part of the neighbours' states, so its weight in the filled states can be too high.", "The remaining notes are on the crystal's structure and ground state.", "In our tests on thirteen oxides of pentavalent V, the gap in r²SCAN was from 13% narrower than the measured one to 30% wider, and more often wider."], "caution": "The crystal's structure or ground state is in some doubt; see the notes after the results.", "structure": {"cell": {"a": 9.943, "c": 6.86}, "sites": [["Ca", "2g", 0, 0, 0.2448], ["Ca", "2h", "1/3", "2/3", 0.2513], ["Ca", "3j", 0.459, 0.1013, 0], ["Ca", "3k", 0.3834, 0.3233, 0.5], ["V", "3j", 0.0863, 0.7201, 0], ["V", "3k", 0.0263, 0.3045, 0.5], ["O", "1e", "2/3", "1/3", 0], ["O", "3j", 0.0243, 0.8506, 0], ["O", "3j", 0.19, 0.4749, 0], ["O", "3k", 0.076, 0.8802, 0.5], ["O", "3k", 0.1581, 0.4982, 0.5], ["O", "6l", 0.0216, 0.6003, 0.1979], ["O", "6l", 0.3436, 0.097, 0.3069]], "relaxed_in": "r²SCAN", "starting_structure": "a calculated one from the Alexandria database"}, "values": {"filled_shells": {"V 3d": {"electrons_per_atom": 3.0, "centre_eV": -4.24, "lower_mark_eV": -4.8, "upper_mark_eV": -3.4}, "O 2p": {"electrons_per_atom": 5.0, "centre_eV": -3.06, "lower_mark_eV": -4.6, "upper_mark_eV": -1.5}}, "shares_within_0.3_eV_of_the_valence_band_top_percent": {"O 2p": 85, "Ca 3d": 11, "the rest": 4}, "shares_within_0.3_eV_of_the_conduction_band_bottom_percent": {"V 3d": 68, "O 2p": 24, "Ca 3d": 4, "the rest": 4}, "shares_of_the_highest_filled_state_percent": {"O 2p": 87, "Ca 3d": 11, "the rest": 2}, "shares_of_the_lowest_empty_state_percent": {"V 3d": 70, "O 2p": 20, "Ca 3d": 6, "the rest": 4}}, "ground_state": {"method": "r²SCAN", "program": "our DFT code", "energy_above_hull_meV_per_atom": 0, "magnetic_order": "none"}, "notes_on_the_results": {"notes": ["The remaining notes are on the crystal's structure and ground state.", "Learned potentials relaxed some other structures of this formula and put them higher, and DFT didn't calculate them, so one may still be lower."]}, "run_times": {"this_property": ["Our DFT code, r²SCAN single point with density of states, 2 runs (41 atoms, 36 k-points, 392-point k-mesh for the density of states): 97 s to 1.7 min each on 16 vCPUs (AMD EPYC).", "Of these, the runs added for the analysis of the shells (methods run: r²SCAN) used 27 vCPU-minutes.", "Of these, the runs added for the analysis of the band edges (methods run: r²SCAN) used 26 vCPU-minutes.", "A calculation may also rest on runs that weren't added for it."]}}